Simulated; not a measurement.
{"formula": "Mg2SeS", "space_group": "R-3m", "property": "point defect", "of": {"defect": "F on S's site"}, "method": {"name": "HSE06 supercell at one k-point, with the atoms held where r²SCAN left them after a search in PBEsol, and corrected for its size", "program": "VASP 6.6.1, with our DFT code for the band gap and the permittivities, and pydefect 0.10.1 for the correction"}, "notes": ["Charges from +1 to −1 were calculated, in a supercell of 48 atoms whose images lie 10.0 Å apart. There, at one mean-value k-point, away from Γ, VASP relaxed twelve defect structures with PBEsol, and then, with r²SCAN, the best at each charge that the defect held. A relaxation stops, often at its first step in the second functional, once it is predicted to gain under 4 meV more in the first or 8 meV in the second, and that gain is counted. One that runs out of steps may have up to 50 meV left. The size correction (after Kumagai and Oba) uses a static permittivity of 15.9 to 16.1 by axis.", "Only the nearest neighbours are listed, so longer bonds may be left out.", "The remaining notes are on the crystal's structure and ground state.", "The gap in r²SCAN is typically 20 to 30% too narrow, by our tests."], "caution": "Some of these results are doubtful; see the notes after them.", "values": {"host_band_gap_eV": 2.89, "stable_charges": [1, -1], "further_charges_may_be_stable": true, "transition_levels": [{"charges": "+1/-1", "above_valence_band_eV": 2.81, "below_conduction_band_eV": 0.09}]}, "structure": {"cell": {"a": 3.775, "c": 18.497}, "sites": [["Mg", "6c", 0, 0, 0.2469], ["Se", "3a", 0, 0, 0], ["S", "3b", 0, 0, 0.5]], "relaxed_in": "r²SCAN", "starting_structure": "a calculated one from the Alexandria database"}, "ground_state": {"method": "r²SCAN", "program": "our DFT code", "energy_above_hull_meV_per_atom": 19, "magnetic_order": "none"}, "notes_on_the_results": {"notes": ["VASP then ran HSE06 on three of the defect's structures and on the perfect cell, with the atoms held. Those are the states that were stable in r²SCAN or might become so, and the hybrid hasn't tested any other charge. The valence-band top is the perfect cell's highest level, moved by r²SCAN's step from its k-point to the true top, and the gap of 2.9 eV is HSE06's by our DFT code.", "As the Fermi level rises through the gap, the defect's charge goes from +1 to −1. (+1/−1) lies 2.81 eV above the valence-band top and 0.09 eV below the conduction-band bottom. It takes more than one electron at once, but there the charge 0 lies 0.00 eV higher, so near that a negative U isn't shown.", "Counting from the valence-band top, the study from r²SCAN's energies, in the same gap, has (+1/0) at 2.84 eV.", "At a charge of +1, it has 3 Mg at 2.12 to 2.22 Å, where S had 6 Mg at 2.64 Å (of which 3 Mg are now 3.38 to 3.48 Å away), and lies 0.8 Å off the site. At a charge of −1, it has 3 Mg at 2.01 to 2.09 Å, where S had 6 Mg at 2.64 Å (of which 3 Mg are now 3.27 to 3.38 Å away), and lies 1.2 Å off the site.", "The level (+1/−1) lies so near the conduction-band bottom that the charge −1 may not be stable. HSE06 often makes so wide a gap too narrow, by a few tenths of an eV or, in the widest, by over 2 eV, so levels may lie further from one edge or both than is given, and one just inside the true gap may be missed."], "on_the_method": {"known_error": "Twenty donors' levels were 0.13 eV from measured ones on average, but the eight deeper than 0.1 eV were 0.3 off and the worst 1.2."}}, "run_times": {"this_property": ["Our DFT code, r²SCAN single point (4 atoms, 108 k-points): 4 s on 4 vCPUs (Intel Xeon).", "Our DFT code, HSE06 single point (4 atoms, 108 k-points): 10 s on 16 vCPUs (Intel Xeon).", "Our DFT code, r²SCAN single point with band energies (4 atoms, 256 k-points, bands at 4 k-points): 6 s on 4 vCPUs (Intel Xeon).", "Our DFT code, r²SCAN DFPT Γ-point phonons, permittivity and Born charges with their ground state (4 atoms, 108 k-points, further k-points of its own for the field's response): 18 s on 4 vCPUs (AMD EPYC).", "pydefect, finite-size charge corrections, 12 runs: 2 to 3 s each on 4 vCPUs (AMD EPYC), summing to 32 s.", "Its runs, timed or not, include those on the perfect crystal, and the semilocal search for the defect's structures."]}}